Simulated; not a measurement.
{"formula": "BiIn3S6", "space_group": "P2_1/m", "property": "band gap", "method": {"name": "HSE06, without phonons or spin–orbit coupling, but for the values that name the coupling", "program": "dft", "known_error": "In our tests on 56 compounds of Tl, Pb or Bi, HSE06 without spin–orbit coupling missed the measured gap by 0.5 eV on average, and was usually too wide."}, "notes": ["HSE06's band edges were sought on its k-mesh, at points where the ground state's bands lie at or near their edges, and where its own levels pointed to a narrower gap. So a place that symmetry doesn't fix is usually taken from those bands, and is only rough.", "The change that spin–orbit coupling makes to the gap is from HSE06 made self-consistent with it.", "In our tests on 16 gaps under 4 eV, HSE06 with the coupling was 0.2 eV narrower than measured on average, and it can be 1 eV narrower in an ionic crystal.", "Coordinates of k are in the reciprocal axes of the conventional cell."], "structure": {"cell": {"a": 10.711, "b": 3.869, "c": 12.47, "beta": 116.81}, "sites": [["Bi", "2e", 0.1004, 0.25, 0.4104], ["In", "2e", 0.2775, 0.25, 0.7884], ["In", "2e", 0.4703, 0.25, 0.3624], ["In", "2e", 0.8807, 0.25, 0.0341], ["S", "2e", 0.0267, 0.25, 0.763], ["S", "2e", 0.1518, 0.25, 0.1072], ["S", "2e", 0.4869, 0.25, 0.7484], ["S", "2e", 0.6606, 0.25, 0.5795], ["S", "2e", 0.664, 0.25, 0.0651], ["S", "2e", 0.8494, 0.25, 0.4053]], "relaxed_in": "r²SCAN+rVV10", "starting_structure": "a calculated one from the Alexandria database"}, "values": {"band_gap_eV": 2.34, "gap_type": "indirect", "valence_top_at": "near k = (0, 0.05, 0)", "conduction_bottom_at": "near k = (0.27, 0, −0.11)", "least_direct_gap_eV": 2.38, "least_direct_gap_at": "near k = (0.23, 0, −0.13)", "band_gap_with_spin_orbit_eV": 1.97, "least_direct_gap_with_spin_orbit_eV": 2.03}, "ground_state": {"method": "r²SCAN+rVV10", "program": "dft", "energy_above_hull_meV_per_atom": 25, "band_gap_eV": 1.88, "band_gap_with_spin_orbit_eV": 1.56, "magnetic_order": "none"}, "notes_on_the_results": {"notes": ["At their nearest, the two edges' k-points lie 0.18 Å⁻¹ apart."]}, "run_times": {"this_property": ["HSE06 single point with band energies, 2 runs (20 atoms): 28 s (15 k-points, bands at 5 k-points) and 41 s (18 k-points, bands at 6 k-points) on 16 vCPUs (AMD EPYC).", "HSE06+SOC single point with band energies (20 atoms, 15 k-points, bands at 5 k-points): 2.0 min on 32 vCPUs (AMD EPYC).", "Together these used 81 vCPU-minutes."]}}